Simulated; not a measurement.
{"formula": "Ni4Zn3Si", "space_group": "P4/mmm", "property": "relaxed structure and formation energy", "method": {"name": "r²SCAN", "program": "dft", "known_error": "On alloys and other crystals with few anions or none in our tests, it missed measured formation enthalpies by 0.05 eV per atom and volumes by 1.5% on average. Its competing phases and elements may have used one too. Put on one zero, their energies agreed within 0.13 meV per atom in nine of ten, but about one magnetic run in fifty ended in another state."}, "notes": ["A learned potential took the relaxation's first steps, and DFT finished it. No distortion of lower symmetry was looked for, except any that an order of spins or orbitals brings, so the crystal may be unstable against one.", "The hull is built from a list of measured and predicted phases of these elements, in the same method. Most of those were relaxed by a learned potential and then loosely by DFT, which in a few left the potential's cell as it was.", "In our tests the cohesive energies of 22 transition metals missed by 0.4 eV per atom on average, and a compound carries its elements' errors in proportion.", "The states at the Fermi level are averaged over about 0.1 eV.", "A label such as Ni1 counts that element's sites, in the structure's order.", "The formation energy is relative to ferromagnetic fcc Ni, hcp Zn and diamond Si.", "Our list of phases has no other structure of this formula, so none was compared."], "structure": {"cell": {"a": 2.692, "c": 12.607}, "sites": [["Ni", "2g", 0, 0, 0.1269], ["Ni", "2g", 0, 0, 0.3926], ["Zn", "1c", 0.5, 0.5, 0], ["Zn", "2h", 0.5, 0.5, 0.2541], ["Si", "1d", 0.5, 0.5, 0.5]], "relaxed_in": "r²SCAN", "before_relaxation": {"source": "a calculated one from the Alexandria database", "space_group": "P4/mmm", "cell": {"a": 2.717, "c": 12.921}, "sites": [["Ni", "2g", 0, 0, 0.1272], ["Ni", "2g", 0, 0, 0.394], ["Zn", "1c", 0.5, 0.5, 0], ["Zn", "2h", 0.5, 0.5, 0.2545], ["Si", "1d", 0.5, 0.5, 0.5]]}}, "values": {"formation_energy_eV_per_atom": -0.323, "energy_above_hull_meV_per_atom": 24, "cohesive_energy_eV_per_atom": 3.79, "band_gap_eV": 0.0, "states_at_fermi_level_per_eV_per_atom": 0.36, "unenhanced_sommerfeld_coefficient_mJ_per_K2_per_mol_of_atoms": 0.85, "density_g_per_cm3": 8.34, "volume_Å3_per_atom": 11.42, "magnetic_order": "none", "dimensions_of_bonding": 3, "is_polar": false, "nearest_neighbours_Å": {"Ni–Si": 2.34, "Ni–Zn": 2.49}, "neighbours": {"Ni1": "8 Zn at 2.49 Å and 4 Ni at 2.69 Å [cuboctahedron]", "Ni2": "4 Si at 2.34 Å, 4 Zn at 2.58 Å and 5 Ni (4 at 2.69 and 1 at 2.71 Å)", "Zn1": "8 Ni at 2.49 Å and 4 Zn at 2.69 Å [cuboctahedron]", "Zn2": "8 Ni (4 at 2.49 and 4 at 2.58 Å) and 4 Zn at 2.69 Å [cuboctahedron]", "Si": "8 Ni at 2.34 Å and 4 Si at 2.69 Å [distorted cuboctahedron]"}, "shortest_distances_of_other_pairs_Å": {"Zn–Si": 3.1}, "lowest_mixture_of_other_formulas": [{"formula": "Ni6Zn5Si", "space_group": "Immm", "share_of_atoms": 0.659, "formation_energy_eV_per_atom": -0.319, "structure_is_from": "Alexandria"}, {"formula": "Ni2Si", "space_group": "Pnma", "share_of_atoms": 0.21, "formation_energy_eV_per_atom": -0.529, "structure_is_from": "the Materials Project"}, {"formula": "Ni16Zn53", "space_group": "Cmce", "share_of_atoms": 0.131, "formation_energy_eV_per_atom": -0.201, "structure_is_from": "the Materials Project"}], "energy_above_that_mixture_meV_per_atom": 24}, "notes_on_the_results": {"notes": ["The relaxed crystal is itself among the listed phases, one from Alexandria.", "No lower state came from starting with parallel spins."]}, "run_times": {"relaxation_and_ground_state": ["The learned potential PET-OMat, first guess at the structure, which DFT may not use (8 atoms): 8 s on 4 vCPUs (AMD EPYC).", "r²SCAN single point, 5 runs (8 atoms): from 9 s (98 k-points, spin-polarised) to 12 s (972 k-points) on 4 vCPUs (AMD EPYC), summing to 52 s.", "r²SCAN relaxation (8 atoms, 392 k-points, 8 steps): 31 s on 4 vCPUs (AMD EPYC).", "r²SCAN single point with band energies (8 atoms, 484 k-points, bands at 241 k-points): 33 s on 4 vCPUs (AMD EPYC).", "Together these used 8.3 vCPU-minutes."]}}